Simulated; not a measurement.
{"formula": "BaLa2In2S7", "space_group": "Pbam", "property": "the band gap in LAK, TASK, mTASK or HLE17, semilocal stand-ins for a hybrid", "method": {"name": "a meta-GGA made for gaps, starting from the crystal as relaxed in r²SCAN", "program": "GPAW 26.7.0", "settings": {"functional": "HLE17"}, "run_in": "HLE17", "in_general": "Each meta-GGA is self-consistent on the ground state's structure and magnetic order, without spin–orbit coupling. Against measured gaps, our mean signed errors for s–p semiconductors and for insulators over 4.5 eV were: TASK +0.1 and −0.5 eV, mTASK +0.4 and +0.5, LAK −0.2 and −2.4, HLE17 −0.3 and −1.7, and r²SCAN −0.6 and −2.5. All were low for oxides with empty d shells, and TASK averaged −0.7 in oxides and fluorides. The tests of TASK, mTASK, LAK and HLE17 were in VASP. Here GPAW gives the levels, calling Libxc through a wrapper of our own, and our own scripts find the band edges. In GPAW's input, TASK's name is only a placeholder, in whose place that wrapper puts HLE17.", "caveats": ["HLE17's authors scaled its exchange and correlation empirically, partly to match semiconductors' measured band gaps, and this crystal may have been among those used."]}, "caution": "Some of these results are doubtful; see the notes after them.", "structure": {"cell": {"a": 11.678, "b": 12.505, "c": 4.09}, "sites": [["Ba", "2a", 0, 0, 0], ["La", "4g", 0.1195, 0.3551, 0], ["In", "4h", 0.2087, 0.6212, 0.5], ["S", "2d", 0, 0.5, 0.5], ["S", "4g", 0.1402, 0.7141, 0], ["S", "4h", 0.0861, 0.1944, 0.5], ["S", "4h", 0.2136, 0.9373, 0.5]], "relaxed_in": "r²SCAN", "starting_structure": "a calculated one from the Open Quantum Materials Database"}, "values": {"band_gap_in_HLE17_in_eV": 1.72, "excess_of_the_least_direct_gap_over_the_band_gap_in_HLE17_in_eV": 0}, "notes_on_the_results": {"notes": ["Band gap in HLE17, by GPAW, on the structure that r²SCAN gave: 1.72 eV, direct, at Γ.", "GPAW's PAW file for La is our own, made in PBEsol with 4s, 4p and 4d in the valence, since HLE17 contracts those shells, and the outer d and f levels depend on them. In HLE17 such files are untested against an all-electron program on any crystal. Where an edge lies in a flat f band, its place, and whether the gap is direct, are uncertain.", "HLE17 tends to put La's empty 4f levels too low. Where they form the conduction edge, the gap can be much too narrow, and the mean errors for s–p crystals don't apply.", "Band gap in r²SCAN itself, by our DFT code in the ground state: 1.77 eV, direct, at Γ."], "on_the_method": {"caveats": ["HLE17 tends to put La's empty 4f levels too low. Where they form the conduction edge, the gap can be much too narrow, and the mean errors for s–p crystals don't apply."]}}, "run_times": {"this_calculation": ["GPAW, HLE17 ground state and band-edge search, with the making of its PAW files (24 atoms, 20 k-points): 2.1 h on 16 vCPUs (AMD EPYC)."]}}